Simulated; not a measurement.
{"series": "Core levels after adsorption of AlMe2(OiPr) on hydroxylated HfO₂", "what_changes": "its form and face", "about": "These values are gathered from the members' own records, and the series may have further members that aren't given here. A pair of members is compared in the methods that have both. The methods disagree on it if two put it in opposite orders, each by more than any stated margin, and it's otherwise too close to tell if one is within that margin. Signs are counted likewise. A percentage is null where the mean size is within the margin. Agreement between methods doesn't show that they're right.", "quantities": [{"quantity": "Al 2p3/2 binding energy from the clean face's vacuum level, in eV", "methods_and_checks": ["Plane-wave PAW DFT in VASP 6.6.1, as the difference of total energies with and without a core hole, corrected on a surface for the hole's periodic images. Each functional takes the same structure, which r²SCAN+rVV10 in our DFT code relaxed, mostly from a learned potential's proposal. Each element's binding energies are tied to one measured line, so the functionals' agreement on their size shows little, and it's their changes between members that test them. The runs have a frozen core, and on our test molecules r²SCAN's 2p shifts of Al, Si, P and S were on average 6 to 7% larger than all-electron PySCF's, by up to 0.6 eV, and some metals' were off by as large a share or more. A small shift whose initial- and final-state parts nearly cancel can be off by a larger one. A member with unlike atoms of an element gives the sort that its note names. Unless the quantity names an element, that atom can be of another element from one member to the next, as the one that binds comes first. Outside metals each face has its own zero, its vacuum level, so a change of binding energy between faces includes that of their potentials, and spectra wouldn't show it as it stands. Members can differ in their site and coverage, and their own records have the known errors."], "members": [{"member": "hydroxylated monoclinic HfO₂(-111), with 2.3 terminal OH and 2.3 bridging OH per nm²", "note": "2p3/2 of Al in AlMe2(OiPr), bonded to O and 2 C, and to 2 O of the surface; its sort is unchecked against measurements", "r²SCAN": 78.3, "HSE06": 78.25, "PBEsol": 78.13}, {"member": "amorphous HfO₂ with 6.7 OH per nm²", "note": "2p3/2 of Al in AlMe2(OiPr), bonded to O and 2 C, and to O of the surface; its sort is unchecked against measurements", "r²SCAN": 77.43, "HSE06": 77.38, "PBEsol": 77.3}], "agreement": {"margin": 0.1, "all methods": {"on_each_member's_sign": {"agree": 2, "disagree": 0}, "on_each_pair's_order": {"agree": 1, "disagree": 0}}, "HSE06 against r²SCAN": {"on_each_member's_sign": {"agree": 2, "disagree": 0}, "on_each_pair's_order": {"agree": 1, "disagree": 0}, "mean_difference": -0.05, "mean_absolute_difference_as_percent_of_the_mean_size": 0.1, "mean_absolute_difference_in_changes_between_members_as_percent_of_their_mean_size": 0.0}, "PBEsol against r²SCAN": {"on_each_member's_sign": {"agree": 2, "disagree": 0}, "on_each_pair's_order": {"agree": 1, "disagree": 0}, "mean_difference": -0.15, "mean_absolute_difference_as_percent_of_the_mean_size": 0.2, "mean_absolute_difference_in_changes_between_members_as_percent_of_their_mean_size": 4.6}}}, {"quantity": "shift from free AlMe2(OiPr)'s Al bonded to O and 2 C, in eV", "methods_and_checks": ["Plane-wave PAW DFT in VASP 6.6.1, as the difference of total energies with and without a core hole, corrected on a surface for the hole's periodic images. Each functional takes the same structure, which r²SCAN+rVV10 in our DFT code relaxed, mostly from a learned potential's proposal. Each element's binding energies are tied to one measured line, so the functionals' agreement on their size shows little, and it's their changes between members that test them. The runs have a frozen core, and on our test molecules r²SCAN's 2p shifts of Al, Si, P and S were on average 6 to 7% larger than all-electron PySCF's, by up to 0.6 eV, and some metals' were off by as large a share or more. A small shift whose initial- and final-state parts nearly cancel can be off by a larger one. A member with unlike atoms of an element gives the sort that its note names. Unless the quantity names an element, that atom can be of another element from one member to the next, as the one that binds comes first. Outside metals each face has its own zero, its vacuum level, so a change of binding energy between faces includes that of their potentials, and spectra wouldn't show it as it stands. Members can differ in their site and coverage, and their own records have the known errors."], "members": [{"member": "hydroxylated monoclinic HfO₂(-111), with 2.3 terminal OH and 2.3 bridging OH per nm²", "note": "2p3/2 of Al in AlMe2(OiPr), bonded to O and 2 C, and to 2 O of the surface; counted from free AlMe2(OiPr)'s Al bonded to O and 2 C; its sort is unchecked against measurements", "r²SCAN": -1.14, "HSE06": -1.18, "PBEsol": -1.25}, {"member": "amorphous HfO₂ with 6.7 OH per nm²", "note": "2p3/2 of Al in AlMe2(OiPr), bonded to O and 2 C, and to O of the surface; counted from free AlMe2(OiPr)'s Al bonded to O and 2 C; its sort is unchecked against measurements", "r²SCAN": -2.01, "HSE06": -2.05, "PBEsol": -2.07}], "agreement": {"margin": 0.1, "all methods": {"on_each_member's_sign": {"agree": 2, "disagree": 0}, "on_each_pair's_order": {"agree": 1, "disagree": 0}}, "HSE06 against r²SCAN": {"on_each_member's_sign": {"agree": 2, "disagree": 0}, "on_each_pair's_order": {"agree": 1, "disagree": 0}, "mean_difference": -0.04, "mean_absolute_difference_as_percent_of_the_mean_size": 2.5, "mean_absolute_difference_in_changes_between_members_as_percent_of_their_mean_size": 0.0}, "PBEsol against r²SCAN": {"on_each_member's_sign": {"agree": 2, "disagree": 0}, "on_each_pair's_order": {"agree": 1, "disagree": 0}, "mean_difference": -0.085, "mean_absolute_difference_as_percent_of_the_mean_size": 5.4, "mean_absolute_difference_in_changes_between_members_as_percent_of_their_mean_size": 5.7}}}, {"quantity": "O 1s binding energy from the clean face's vacuum level, in eV", "methods_and_checks": ["Plane-wave PAW DFT in VASP 6.6.1, as the difference of total energies with and without a core hole, corrected on a surface for the hole's periodic images. Each functional takes the same structure, which r²SCAN+rVV10 in our DFT code relaxed, mostly from a learned potential's proposal. Each element's binding energies are tied to one measured line, so the functionals' agreement on their size shows little, and it's their changes between members that test them. The runs have a frozen core, and on our test molecules r²SCAN's 2p shifts of Al, Si, P and S were on average 6 to 7% larger than all-electron PySCF's, by up to 0.6 eV, and some metals' were off by as large a share or more. A small shift whose initial- and final-state parts nearly cancel can be off by a larger one. A member with unlike atoms of an element gives the sort that its note names. Unless the quantity names an element, that atom can be of another element from one member to the next, as the one that binds comes first. Outside metals each face has its own zero, its vacuum level, so a change of binding energy between faces includes that of their potentials, and spectra wouldn't show it as it stands. Members can differ in their site and coverage, and their own records have the known errors."], "members": [{"member": "hydroxylated monoclinic HfO₂(-111), with 2.3 terminal OH and 2.3 bridging OH per nm²", "note": "1s of O in AlMe2(OiPr), bonded to C and Al, and to Hf of the surface; its sort is unchecked against measurements", "r²SCAN": 536.35, "HSE06": 536.33, "PBEsol": 536.45}, {"member": "amorphous HfO₂ with 6.7 OH per nm²", "note": "1s of O in AlMe2(OiPr), bonded to C and Al, and to Hf of the surface; its sort is unchecked against measurements", "r²SCAN": 535.88, "HSE06": 535.87, "PBEsol": 535.94}], "agreement": {"margin": 0.1, "all methods": {"on_each_member's_sign": {"agree": 2, "disagree": 0}, "on_each_pair's_order": {"agree": 1, "disagree": 0}}, "HSE06 against r²SCAN": {"on_each_member's_sign": {"agree": 2, "disagree": 0}, "on_each_pair's_order": {"agree": 1, "disagree": 0}, "mean_difference": -0.015, "mean_absolute_difference_as_percent_of_the_mean_size": 0.0, "mean_absolute_difference_in_changes_between_members_as_percent_of_their_mean_size": 2.1}, "PBEsol against r²SCAN": {"on_each_member's_sign": {"agree": 2, "disagree": 0}, "on_each_pair's_order": {"agree": 1, "disagree": 0}, "mean_difference": 0.08, "mean_absolute_difference_as_percent_of_the_mean_size": 0.0, "mean_absolute_difference_in_changes_between_members_as_percent_of_their_mean_size": 8.5}}}, {"quantity": "shift from free AlMe2(OiPr)'s O bonded to C and Al, in eV", "methods_and_checks": ["Plane-wave PAW DFT in VASP 6.6.1, as the difference of total energies with and without a core hole, corrected on a surface for the hole's periodic images. Each functional takes the same structure, which r²SCAN+rVV10 in our DFT code relaxed, mostly from a learned potential's proposal. Each element's binding energies are tied to one measured line, so the functionals' agreement on their size shows little, and it's their changes between members that test them. The runs have a frozen core, and on our test molecules r²SCAN's 2p shifts of Al, Si, P and S were on average 6 to 7% larger than all-electron PySCF's, by up to 0.6 eV, and some metals' were off by as large a share or more. A small shift whose initial- and final-state parts nearly cancel can be off by a larger one. A member with unlike atoms of an element gives the sort that its note names. Unless the quantity names an element, that atom can be of another element from one member to the next, as the one that binds comes first. Outside metals each face has its own zero, its vacuum level, so a change of binding energy between faces includes that of their potentials, and spectra wouldn't show it as it stands. Members can differ in their site and coverage, and their own records have the known errors."], "members": [{"member": "hydroxylated monoclinic HfO₂(-111), with 2.3 terminal OH and 2.3 bridging OH per nm²", "note": "1s of O in AlMe2(OiPr), bonded to C and Al, and to Hf of the surface; counted from free AlMe2(OiPr)'s O bonded to C and Al; its sort is unchecked against measurements", "r²SCAN": -0.45, "HSE06": -0.42, "PBEsol": -0.47}, {"member": "amorphous HfO₂ with 6.7 OH per nm²", "note": "1s of O in AlMe2(OiPr), bonded to C and Al, and to Hf of the surface; counted from free AlMe2(OiPr)'s O bonded to C and Al; its sort is unchecked against measurements", "r²SCAN": -0.91, "HSE06": -0.88, "PBEsol": -0.98}], "agreement": {"margin": 0.1, "all methods": {"on_each_member's_sign": {"agree": 2, "disagree": 0}, "on_each_pair's_order": {"agree": 1, "disagree": 0}}, "HSE06 against r²SCAN": {"on_each_member's_sign": {"agree": 2, "disagree": 0}, "on_each_pair's_order": {"agree": 1, "disagree": 0}, "mean_difference": 0.03, "mean_absolute_difference_as_percent_of_the_mean_size": 4.4, "mean_absolute_difference_in_changes_between_members_as_percent_of_their_mean_size": 0.0}, "PBEsol against r²SCAN": {"on_each_member's_sign": {"agree": 2, "disagree": 0}, "on_each_pair's_order": {"agree": 1, "disagree": 0}, "mean_difference": -0.045, "mean_absolute_difference_as_percent_of_the_mean_size": 6.6, "mean_absolute_difference_in_changes_between_members_as_percent_of_their_mean_size": 10.9}}}, {"quantity": "C 1s binding energy from the clean face's vacuum level, in eV", "methods_and_checks": ["Plane-wave PAW DFT in VASP 6.6.1, as the difference of total energies with and without a core hole, corrected on a surface for the hole's periodic images. Each functional takes the same structure, which r²SCAN+rVV10 in our DFT code relaxed, mostly from a learned potential's proposal. Each element's binding energies are tied to one measured line, so the functionals' agreement on their size shows little, and it's their changes between members that test them. The runs have a frozen core, and on our test molecules r²SCAN's 2p shifts of Al, Si, P and S were on average 6 to 7% larger than all-electron PySCF's, by up to 0.6 eV, and some metals' were off by as large a share or more. A small shift whose initial- and final-state parts nearly cancel can be off by a larger one. A member with unlike atoms of an element gives the sort that its note names. Unless the quantity names an element, that atom can be of another element from one member to the next, as the one that binds comes first. Outside metals each face has its own zero, its vacuum level, so a change of binding energy between faces includes that of their potentials, and spectra wouldn't show it as it stands. Members can differ in their site and coverage, and their own records have the known errors."], "members": [{"member": "hydroxylated monoclinic HfO₂(-111), with 2.3 terminal OH and 2.3 bridging OH per nm²", "note": "1s of C in AlMe2(OiPr), bonded to 3 H and Al, and to Hf of the surface; its sort is unchecked against measurements", "r²SCAN": 288.12, "HSE06": 288.16, "PBEsol": 288.2}, {"member": "amorphous HfO₂ with 6.7 OH per nm²", "note": "1s of C in AlMe2(OiPr), bonded to H, O and 2 C; its sort is unchecked against measurements", "r²SCAN": 290.79, "HSE06": 290.86, "PBEsol": 290.75}]}, {"quantity": "shift from free AlMe2(OiPr)'s C bonded to 3 H and Al, in eV", "methods_and_checks": ["Plane-wave PAW DFT in VASP 6.6.1, as the difference of total energies with and without a core hole, corrected on a surface for the hole's periodic images. Each functional takes the same structure, which r²SCAN+rVV10 in our DFT code relaxed, mostly from a learned potential's proposal. Each element's binding energies are tied to one measured line, so the functionals' agreement on their size shows little, and it's their changes between members that test them. The runs have a frozen core, and on our test molecules r²SCAN's 2p shifts of Al, Si, P and S were on average 6 to 7% larger than all-electron PySCF's, by up to 0.6 eV, and some metals' were off by as large a share or more. A small shift whose initial- and final-state parts nearly cancel can be off by a larger one. A member with unlike atoms of an element gives the sort that its note names. Unless the quantity names an element, that atom can be of another element from one member to the next, as the one that binds comes first. Outside metals each face has its own zero, its vacuum level, so a change of binding energy between faces includes that of their potentials, and spectra wouldn't show it as it stands. Members can differ in their site and coverage, and their own records have the known errors."], "members": [{"member": "hydroxylated monoclinic HfO₂(-111), with 2.3 terminal OH and 2.3 bridging OH per nm²", "note": "1s of C in AlMe2(OiPr), bonded to 3 H and Al, and to Hf of the surface; counted from free AlMe2(OiPr)'s C bonded to 3 H and Al (the one at 289.62 eV in r²SCAN, 1.95 Å from its heavy neighbour); its sort is unchecked against measurements", "r²SCAN": -1.5, "HSE06": -1.5, "PBEsol": -1.52}, {"member": "amorphous HfO₂ with 6.7 OH per nm²", "note": "1s of C in AlMe2(OiPr), bonded to 3 H and Al; the mean of 1 at -2.35 and 1 at -1.78 in r²SCAN; counted from free AlMe2(OiPr)'s C bonded to 3 H and Al (the one at 289.62 eV in r²SCAN, 1.95 Å from its heavy neighbour) and free AlMe2(OiPr)'s C bonded to 3 H and Al; its sort is unchecked against measurements", "r²SCAN": -2.06, "HSE06": -2.06, "PBEsol": -2.1}], "agreement": {"margin": 0.1, "all methods": {"on_each_member's_sign": {"agree": 2, "disagree": 0}, "on_each_pair's_order": {"agree": 1, "disagree": 0}}, "HSE06 against r²SCAN": {"on_each_member's_sign": {"agree": 2, "disagree": 0}, "on_each_pair's_order": {"agree": 1, "disagree": 0}, "mean_difference": 0.0, "mean_absolute_difference_as_percent_of_the_mean_size": 0.0, "mean_absolute_difference_in_changes_between_members_as_percent_of_their_mean_size": 0.0}, "PBEsol against r²SCAN": {"on_each_member's_sign": {"agree": 2, "disagree": 0}, "on_each_pair's_order": {"agree": 1, "disagree": 0}, "mean_difference": -0.03, "mean_absolute_difference_as_percent_of_the_mean_size": 1.7, "mean_absolute_difference_in_changes_between_members_as_percent_of_their_mean_size": 3.6}}}, {"quantity": "shift from free AlMe2(OiPr)'s C bonded to H, O and 2 C, in eV", "methods_and_checks": ["Plane-wave PAW DFT in VASP 6.6.1, as the difference of total energies with and without a core hole, corrected on a surface for the hole's periodic images. Each functional takes the same structure, which r²SCAN+rVV10 in our DFT code relaxed, mostly from a learned potential's proposal. Each element's binding energies are tied to one measured line, so the functionals' agreement on their size shows little, and it's their changes between members that test them. The runs have a frozen core, and on our test molecules r²SCAN's 2p shifts of Al, Si, P and S were on average 6 to 7% larger than all-electron PySCF's, by up to 0.6 eV, and some metals' were off by as large a share or more. A small shift whose initial- and final-state parts nearly cancel can be off by a larger one. A member with unlike atoms of an element gives the sort that its note names. Unless the quantity names an element, that atom can be of another element from one member to the next, as the one that binds comes first. Outside metals each face has its own zero, its vacuum level, so a change of binding energy between faces includes that of their potentials, and spectra wouldn't show it as it stands. Members can differ in their site and coverage, and their own records have the known errors."], "members": [{"member": "hydroxylated monoclinic HfO₂(-111), with 2.3 terminal OH and 2.3 bridging OH per nm²", "note": "1s of C in AlMe2(OiPr), bonded to H, O and 2 C; counted from free AlMe2(OiPr)'s C bonded to H, O and 2 C; its sort is unchecked against measurements", "r²SCAN": -0.85, "HSE06": -0.83, "PBEsol": -0.88}, {"member": "amorphous HfO₂ with 6.7 OH per nm²", "note": "1s of C in AlMe2(OiPr), bonded to H, O and 2 C; counted from free AlMe2(OiPr)'s C bonded to H, O and 2 C; its sort is unchecked against measurements", "r²SCAN": -1.11, "HSE06": -1.08, "PBEsol": -1.19}], "agreement": {"margin": 0.1, "all methods": {"on_each_member's_sign": {"agree": 2, "disagree": 0}, "on_each_pair's_order": {"agree": 1, "disagree": 0}}, "HSE06 against r²SCAN": {"on_each_member's_sign": {"agree": 2, "disagree": 0}, "on_each_pair's_order": {"agree": 1, "disagree": 0}, "mean_difference": 0.025, "mean_absolute_difference_as_percent_of_the_mean_size": 2.6, "mean_absolute_difference_in_changes_between_members_as_percent_of_their_mean_size": 3.8}, "PBEsol against r²SCAN": {"on_each_member's_sign": {"agree": 2, "disagree": 0}, "on_each_pair's_order": {"agree": 1, "disagree": 0}, "mean_difference": -0.055, "mean_absolute_difference_as_percent_of_the_mean_size": 5.6, "mean_absolute_difference_in_changes_between_members_as_percent_of_their_mean_size": 19.2}}}, {"quantity": "shift from free AlMe2(OiPr)'s C bonded to 3 H and C, in eV", "methods_and_checks": ["Plane-wave PAW DFT in VASP 6.6.1, as the difference of total energies with and without a core hole, corrected on a surface for the hole's periodic images. Each functional takes the same structure, which r²SCAN+rVV10 in our DFT code relaxed, mostly from a learned potential's proposal. Each element's binding energies are tied to one measured line, so the functionals' agreement on their size shows little, and it's their changes between members that test them. The runs have a frozen core, and on our test molecules r²SCAN's 2p shifts of Al, Si, P and S were on average 6 to 7% larger than all-electron PySCF's, by up to 0.6 eV, and some metals' were off by as large a share or more. A small shift whose initial- and final-state parts nearly cancel can be off by a larger one. A member with unlike atoms of an element gives the sort that its note names. Unless the quantity names an element, that atom can be of another element from one member to the next, as the one that binds comes first. Outside metals each face has its own zero, its vacuum level, so a change of binding energy between faces includes that of their potentials, and spectra wouldn't show it as it stands. Members can differ in their site and coverage, and their own records have the known errors."], "members": [{"member": "hydroxylated monoclinic HfO₂(-111), with 2.3 terminal OH and 2.3 bridging OH per nm²", "note": "1s of C in AlMe2(OiPr), bonded to 3 H and C; counted from free AlMe2(OiPr)'s C bonded to 3 H and C; its sort is unchecked against measurements", "r²SCAN": -0.93, "HSE06": -0.92, "PBEsol": -0.97}, {"member": "amorphous HfO₂ with 6.7 OH per nm²", "note": "1s of C in AlMe2(OiPr), bonded to 3 H and C; counted from free AlMe2(OiPr)'s C bonded to 3 H and C; its sort is unchecked against measurements", "r²SCAN": -1.07, "HSE06": -1.04, "PBEsol": -1.16}], "agreement": {"margin": 0.1, "all methods": {"on_each_member's_sign": {"agree": 2, "disagree": 0}, "on_each_pair's_order": {"agree": 1, "disagree": 0}}, "HSE06 against r²SCAN": {"on_each_member's_sign": {"agree": 2, "disagree": 0}, "on_each_pair's_order": {"agree": 1, "disagree": 0}, "mean_difference": 0.02, "mean_absolute_difference_as_percent_of_the_mean_size": 2.0, "mean_absolute_difference_in_changes_between_members_as_percent_of_their_mean_size": 14.3}, "PBEsol against r²SCAN": {"on_each_member's_sign": {"agree": 2, "disagree": 0}, "on_each_pair's_order": {"agree": 1, "disagree": 0}, "mean_difference": -0.065, "mean_absolute_difference_as_percent_of_the_mean_size": 6.5, "mean_absolute_difference_in_changes_between_members_as_percent_of_their_mean_size": 35.7}}}, {"quantity": "shift from the substrate's own line, of a surface atom that the species has changed, in eV", "methods_and_checks": ["Plane-wave PAW DFT in VASP 6.6.1, as the difference of total energies with and without a core hole, corrected on a surface for the hole's periodic images. Each functional takes the same structure, which r²SCAN+rVV10 in our DFT code relaxed, mostly from a learned potential's proposal. Each element's binding energies are tied to one measured line, so the functionals' agreement on their size shows little, and it's their changes between members that test them. The runs have a frozen core, and on our test molecules r²SCAN's 2p shifts of Al, Si, P and S were on average 6 to 7% larger than all-electron PySCF's, by up to 0.6 eV, and some metals' were off by as large a share or more. A small shift whose initial- and final-state parts nearly cancel can be off by a larger one. A member with unlike atoms of an element gives the sort that its note names. Unless the quantity names an element, that atom can be of another element from one member to the next, as the one that binds comes first. Outside metals each face has its own zero, its vacuum level, so a change of binding energy between faces includes that of their potentials, and spectra wouldn't show it as it stands. Members can differ in their site and coverage, and their own records have the known errors."], "members": [{"member": "hydroxylated monoclinic HfO₂(-111), with 2.3 terminal OH and 2.3 bridging OH per nm²", "note": "4f7/2 of surface Hf bonded to 6 O, and to O of the species; its sort is unchecked against measurements", "r²SCAN": 0.14, "HSE06": 0.16, "PBEsol": 0.13}, {"member": "amorphous HfO₂ with 6.7 OH per nm²", "note": "4f7/2 of surface Hf bonded to 6 O, and to O of the species; its sort is unchecked against measurements", "r²SCAN": 0.33, "HSE06": 0.35, "PBEsol": 0.29}], "agreement": {"margin": 0.1, "all methods": {"on_each_member's_sign": {"agree": 2, "disagree": 0}, "on_each_pair's_order": {"agree": 1, "disagree": 0}}, "HSE06 against r²SCAN": {"on_each_member's_sign": {"agree": 2, "disagree": 0}, "on_each_pair's_order": {"agree": 1, "disagree": 0}, "mean_difference": 0.02, "mean_absolute_difference_as_percent_of_the_mean_size": 8.5, "mean_absolute_difference_in_changes_between_members_as_percent_of_their_mean_size": 0.0}, "PBEsol against r²SCAN": {"on_each_member's_sign": {"agree": 2, "disagree": 0}, "on_each_pair's_order": {"agree": 1, "disagree": 0}, "mean_difference": -0.025, "mean_absolute_difference_as_percent_of_the_mean_size": 10.6, "mean_absolute_difference_in_changes_between_members_as_percent_of_their_mean_size": 15.8}}}]}